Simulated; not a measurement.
{"formula": "(N2H6)(AsF3)F2", "space_group": "Ama2", "property": "relaxed structure and formation energy", "method": {"name": "r²SCAN+rVV10", "program": "dft", "known_error": "On molecular and organic crystals with hydrogen in our tests, none with a Hubbard U, it put 14 formation energies 0.1 eV per atom below their measured enthalpies, and made volumes 5% too small, on average. Its competing phases and elements may have used any of our builds. Put on one zero, their energies agreed within 0.13 meV per atom in nine of ten, but about one magnetic run in fifty ended in another state."}, "notes": ["The hull is built from a list of measured and predicted phases of these elements, in the same method. Most of those were relaxed by a learned potential and then loosely by DFT, which in a few left the potential's cell as it was.", "The formation energy leaves out zero-point energy, which matters with so much hydrogen, and in our tests those of compounds rich in N–H bonds lay 0.06 to 0.19 eV per atom below their measured enthalpies.", "The cohesive energy is relative to free atoms, and not to free molecules.", "A label such as H1 counts that element's sites, in the structure's order.", "In a crystal of molecules, the gap in r²SCAN+rVV10 was typically 35 to 45% narrower than by G₀W₀ in our tests."], "values": {"formation_energy_eV_per_atom": -1.299, "energy_above_hull_meV_per_atom": 90, "cohesive_energy_eV_per_atom": 3.52, "band_gap_eV": 5.56, "gap_is_direct": false, "least_direct_gap_eV": 5.73, "density_g_per_cm3": 2.72, "volume_Å3_per_atom": 8.89, "magnetic_order": "none", "dimensions_of_bonding": 0, "is_polar": true, "nearest_neighbours_Å": {"N–H": 1.05, "H–F": 1.54, "As–F": 1.75}, "neighbours": {"As": "3 F (2 at 1.75 and 1 at 1.77 Å) [AsF₃ trigonal pyramid]", "N": "3 H (1 at 1.05 and 2 at 1.06 Å) and 1 N at 1.44 Å", "H1, H2 and H3": "1 N at 1.05 to 1.06 Å, facing 1 F at 1.54 to 1.60 Å (N–H···F 168 to 175°)", "F1 and F3": "1 As at 1.75 to 1.77 Å", "F2": "3 H (1 at 1.54, 1 at 1.57 and 1 at 1.60 Å)"}, "lowest_mixture_of_other_formulas": [{"formula": "NH4HF2", "space_group": "Pmna", "share_of_atoms": 0.381, "formation_energy_eV_per_atom": -1.183, "structure_is_from": "the Materials Project"}, {"formula": "N2H8AsF5", "space_group": "C2/c", "share_of_atoms": 0.381, "formation_energy_eV_per_atom": -1.308, "structure_is_by_analogy": true}, {"formula": "AsF3", "space_group": "Pna2_1", "share_of_atoms": 0.191, "formation_energy_eV_per_atom": -2.296, "structure_is_from": "the Materials Project"}, {"formula": "N2", "space_group": "P4_2/mnm", "share_of_atoms": 0.048, "formation_energy_eV_per_atom": -0.047, "structure_is_from": "the Materials Project"}], "energy_above_that_mixture_meV_per_atom": 90}, "structure": {"cell": {"a": 14.703, "b": 7.925, "c": 4.274}, "sites": [["As", "4b", 0.25, 0.2504, 0], ["N", "8c", 0.0489, 0.0046, 0.2285], ["H", "8c", 0.0675, 0.1328, 0.2291], ["H", "8c", 0.0714, 0.4415, 0.9327], ["H", "8c", 0.0726, 0.4415, 0.5265], ["F", "4b", 0.25, 0.4353, 0.7692], ["F", "8c", 0.0865, 0.3318, 0.2242], ["F", "8c", 0.1662, 0.1564, 0.7657]], "relaxed_in": "r²SCAN+rVV10", "before_relaxation": {"source": "a measured one from the Crystallography Open Database", "space_group": "Pnn2", "cell": {"a": 7.74, "b": 16.292, "c": 4.366}, "sites": [["As", "4c", 0.23, 0.2377, 0], ["N", "4c", 0.001, 0.4561, 0.2754], ["N", "4c", 0.002, 0.9559, 0.3073], ["H", "4c", 0.05, 0.066, 0.4256], ["H", "4c", 0.059, 0.441, 0.1346], ["H", "4c", 0.071, 0.065, 0.1426], ["H", "4c", 0.075, 0.439, 0.4326], ["H", "4c", 0.082, 0.559, 0.2906], ["H", "4c", 0.096, 0.943, 0.2876], ["F", "4c", 0.0556, 0.2142, 0.2372], ["F", "4c", 0.1269, 0.6776, 0.7067], ["F", "4c", 0.1672, 0.09, 0.8117], ["F", "4c", 0.1711, 0.4357, 0.7728], ["F", "4c", 0.2192, 0.8229, 0.7223]]}}, "measured": ["The calculation began from the structure of COD 1536678 (Klampfer et al., Monatshefte für Chemie 134, 1, 2003)."], "notes_on_the_results": {"notes": ["DFT reaches this structure both by itself and after a learned potential has taken the relaxation's first steps. No distortion of lower symmetry was looked for, except any that an order of spins or orbitals brings, so the crystal may be unstable against one.", "Its volume ends 10% smaller than in the measured structure from which it began. The calculation leaves out thermal and zero-point expansion.", "The crystal's relaxation began in space group Pnn2 with 56 atoms in the primitive cell, and ended within 0.03 Å of the higher symmetry of space group Ama2.", "The strongest bonds, judged by their lengths, form separate N₂H₆ and AsF₃ groups and single F atoms, and the shortest contact between those is H–F at 1.54 Å. Between atoms other than H it is N–F at 2.58 Å.", "The formation energy is relative to grey As, N₂ molecules, H₂ molecules and F₂ molecules.", "Another structure of this formula, a measured one (COD 1536678) in space group Pnn2, is level with the crystal, and has nearly the same volume.", "No moments survive from a start with parallel spins.", "The band gap is indirect, from the zone-boundary point k = (0.5, 0.5, 0.5) to the zone-boundary point k = (0, 1, 0). The least direct gap lies at the zone-boundary point k = (0, 1, 0). Here k is in the reciprocal axes of the conventional cell."]}, "run_times": {"relaxation_and_ground_state": ["The learned potential PET-MAD, first guess at the structure, which DFT may not use (56 atoms): 25 s on 4 vCPUs (AMD EPYC).", "r²SCAN+rVV10 single point, 3 runs (spin-polarised): from 19 s (28 atoms, 48 k-points) to 24 s (56 atoms, 16 k-points) on 16 vCPUs (Intel Xeon), summing to 66 s.", "r²SCAN+rVV10 relaxation, 7 runs: from 11 s (28 atoms, 160 k-points, 2 steps) to 28 s (56 atoms, 16 k-points, 12 steps) on 16 vCPUs (Intel Xeon), summing to 2.5 min.", "r²SCAN+rVV10 single point with band energies, 2 runs (28 atoms, 48 k-points): 11 s (bands at 24 k-points) and 21 s (bands at 83 k-points) on 16 vCPUs (Intel Xeon).", "Together these used 68 vCPU-minutes."]}}